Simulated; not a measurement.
{"formula": "BaHfSi3O9", "space_group": "P-6c2", "property": "point defect", "of": {"defect": "O vacancy", "site": ["O", "6k", 0.4202, 0.2827, 0.25]}, "method": {"name": "DD-RSH-CAM supercell at one k-point, with the atoms held where r²SCAN left them after a search in PBEsol, and corrected for its size", "program": "VASP 6.6.1, with our DFT code for the band gap and the permittivities, and pydefect 0.10.1 for the correction", "known_error": "Seven anion vacancies' levels were 0.2 eV from measured ones on average."}, "notes": ["Only the nearest neighbours are listed, so longer bonds may be left out.", "The remaining notes are on the crystal's structure and ground state.", "The gap in r²SCAN is typically 20 to 30% too narrow, by our tests."], "caution": "Some of these results are doubtful; see the notes after them.", "structure": {"cell": {"a": 6.772, "c": 10.021}, "sites": [["Ba", "2a", 0, 0, 0], ["Hf", "2c", "1/3", "2/3", 0], ["Si", "6k", 0.4443, 0.0529, 0.25], ["O", "6k", 0.4202, 0.2827, 0.25], ["O", "12l", 0.0869, 0.4081, 0.1165]], "relaxed_in": "r²SCAN", "starting_structure": "a calculated one from the Materials Project"}, "values": {"host_band_gap_eV": 8.83, "stable_charges": [2, 0, -1, -2], "transition_levels": [{"charges": "+2/0", "above_valence_band_eV": 4.5, "below_conduction_band_eV": 4.33}, {"charges": "0/-1", "above_valence_band_eV": 7.91, "below_conduction_band_eV": 0.92}, {"charges": "-1/-2", "above_valence_band_eV": 8.61, "below_conduction_band_eV": 0.22}]}, "ground_state": {"method": "r²SCAN", "program": "our DFT code", "energy_above_hull_meV_per_atom": 0, "magnetic_order": "none"}, "notes_on_the_results": {"notes": ["Charges from +2 to −2 were calculated, in a supercell of 84 atoms whose images lie 10.0 Å apart. There, at one mean-value k-point, away from Γ, VASP relaxed 15 defect structures with PBEsol, and then, with r²SCAN, the best at each charge that the defect held. A relaxation stops, often at its first step in the second functional, once it is predicted to gain under 4 meV more in the first or 8 meV in the second, and that gain is counted. One that runs out of steps may have up to 50 meV left. The size correction (after Kumagai and Oba) uses a static permittivity of 8.5 to 8.9 by axis. Of two sites it is on the one that is lowest at a charge of +2, by 0.49 eV in PBEsol. Its other charges were started only there, and on another site its levels may differ.", "VASP then ran DD-RSH-CAM on five of the defect's structures and on the perfect cell, with the atoms held. Those are the states that were stable in r²SCAN or might become so, and the hybrid hasn't tested any other charge. The valence-band top is the perfect cell's highest level, moved by r²SCAN's step from its k-point to the true top, and the gap of 8.8 eV is DD-RSH-CAM's by our DFT code. These values leave out spin–orbit coupling, which hardly changes the ground state's gap. DD-RSH-CAM's share of exact exchange falls from 100% at short range to 36% at long range, which is the inverse of the crystal's electronic permittivity, and is half way between at 0.3 Å. Where a band edge is made of d levels whose shell isn't full, DD-RSH-CAM's gap can be far too wide: by 1 to 3 eV in the monoxides from MnO to NiO (Liu et al., 2020, J. Phys.: Condens. Matter 32, 015502). In our tests it is 0.7 eV too wide in TiO₂, whose shell is empty, and in LiCoO₂, whose cobalt has no moment, it is 6.5 eV where HSE06 gives 4.2.", "As the Fermi level rises through the gap, the defect's charge goes from +2 to 0, then −1, then −2. (+2/0) lies 4.50 eV above the valence-band top and 4.33 eV below the conduction-band bottom. It takes more than one electron at once (negative U), and there the charge +1 lies 0.28 eV higher. (0/−1) lies 7.91 eV above the valence-band top and 0.92 eV below the conduction-band bottom. (−1/−2) lies 8.61 eV above the valence-band top and 0.22 eV below the conduction-band bottom.", "Counting from the valence-band top, the study from r²SCAN's energies, in HSE06's gap of 6.5 eV, has (+2/0) at 2.64 eV; (0/−1) at 6.11 eV. That puts (+2/0) 3.84 eV and (0/−1) 0.37 eV below HSE06's conduction-band bottom.", "At a charge of +2, one Si atom nearby moves 1.1 Å away from the site, and then has 4 O at 1.59 to 1.74 Å. At a charge of 0, its 2 nearest Si (at first 1.64 Å away) move about 0.2 Å inwards. At a charge of −1, with one unpaired electron and 62% of the atoms' spin on two Ba and two Si, its 2 nearest Si (at first 1.64 Å away) move about 0.25 Å inwards. At a charge of −2, its 2 nearest Si (at first 1.64 Å away) move by 0.1 to 0.4 Å inwards.", "At a charge of 0, DD-RSH-CAM leaves a force of 1.0 eV/Å, net of any in the perfect cell, on an atom, so that state might gain up to some tenths of an eV by relaxing.", "That near the conduction-band bottom, and at so high a charge, (−1/−2) may not lie in the gap at all, given the error of the correction for the cell's size.", "In the study in r²SCAN, the last electron at a charge of −1 and −2 is bound hardly more deeply, if at all, than one that traps itself in the perfect crystal, which gains 0.24 eV with its self-interaction avoided. So it may belong or pass to the host, and those charges may not be stable."]}, "run_times": {"this_property": ["Our DFT code, r²SCAN DFPT permittivity and Born charges with their ground state (28 atoms, 48 k-points, further k-points of its own for the field's response): 22 s on 16 vCPUs (AMD EPYC).", "Our DFT code, RPA@r²SCAN dielectric matrix at one q-point with its ground state (28 atoms, 4 k-points, 1,660 empty bands, 150 eV screening cutoff): 65 s on 16 vCPUs (AMD EPYC).", "Our DFT code, DD-RSH-CAM single point (28 atoms, 18 k-points): 81 s on 16 vCPUs (AMD EPYC).", "Our DFT code, DD-RSH-CAM's screened stand-in single point with band energies (28 atoms, 18 k-points, bands at 1 k-point): 77 s on 16 vCPUs (AMD EPYC).", "Our DFT code, r²SCAN single point (28 atoms, 48 k-points): 12 s on 4 vCPUs (AMD EPYC 9R45).", "Our DFT code, HSE06 single point with band energies (28 atoms, 18 k-points, bands at 1 k-point): 69 s on 16 vCPUs (AMD EPYC).", "Our DFT code, r²SCAN single point with band energies (28 atoms, 75 k-points, bands at 4 k-points): 25 s on 4 vCPUs (AMD EPYC).", "Our DFT code, r²SCAN DFPT Γ-point phonons, permittivity and Born charges with their ground state (28 atoms, 48 k-points, further k-points of its own for the field's response): 93 s on 16 vCPUs (AMD EPYC).", "pydefect, finite-size charge corrections, 19 runs: 2 to 4 s each on 4 vCPUs, summing to 52 s.", "Its runs, timed or not, include those on the perfect crystal, and the semilocal search for the defect's structures."]}}